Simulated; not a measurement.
{"formula": "La2Ni2Pt5In", "space_group": "P4/mbm", "property": "optical response and colour of a metal", "method": {"name": "r²SCAN", "program": "dft", "known_error": "In our tests on 21 metals, its reflectance near 633 nm missed the measured one by 4 percentage points in the median, but by 19 to 28 in copper, TiN and AuAl₂, and in an earlier test by 38 in VN."}, "notes": ["The spectrum is that of independent particles, without local fields or spin–orbit coupling. The free electrons' damping isn't calculated, but taken as 0.1 eV. The transitions between bands are smeared by 0.1 eV, and their lifetimes, which would smooth peaks and dips, are left out.", "A reflectance is a flat surface's at normal incidence, and the colour is that of its mirror reflection in daylight. They and ε are means over polarisations. The film is free-standing and has that mean ε, and the sunlight is AM1.5G. The sphere is far smaller than the wavelength, and a value for a range is a mean over photon energy.", "r²SCAN misplaces the f levels of La, so the transitions from or to them are unreliable.", "The lowest plasmon is taken as the first energy at which ε₁ rises through zero with an ε₂ under 2, or under 5 if that zero is sharp. The strongest peak of energy loss can lie far higher. Over 8 eV ε₁ often grazes zero, so the plasmon can be many eV wide, and another zero could have counted. Its energy hasn't been tested against measurement."], "structure": {"cell": {"a": 9.419, "c": 4.024}, "sites": [["La", "4g", 0.1758, 0.6758, 0], ["Ni", "4g", 0.3776, 0.8776, 0], ["Pt", "2c", 0, 0.5, 0.5], ["Pt", "8j", 0.0681, 0.2123, 0.5], ["In", "2a", 0, 0, 0]], "relaxed_in": "r²SCAN", "starting_structure": "a calculated one from the Alexandria database"}, "values": {"unscreened_plasma_energy_of_free_electrons_eV": 2.64, "least_unscreened_plasma_energy_over_polarisations_eV": 2.48, "polarisation_of_plasmon_and_onset": "along c", "lowest_plasmon_eV": 12.21, "interband_onset_eV": null, "reflectance_percent": {"450 nm": 52, "550 nm": 57, "633 nm": 56, "650 nm": 56}, "permittivity_at_633_nm": {"ε1": 0.64, "ε2": 24}, "interband_ε2": {"0.5 eV": 68, "0.75 eV": 49, "1 eV": 47, "1.25 eV": 35, "1.5 eV": 31, "2 eV": 24, "3 eV": 15, "5 eV": 8.4}, "colour_CIELAB": {"L*": 80, "a*": -1, "b*": 4, "C*": 4}, "sunlight_absorbed_by_an_opaque_piece_percent": 41, "daylight_through_a_10_nm_film_percent": 20, "width_of_hyperbolic_range_eV": 0.0, "absorption_of_a_small_sphere_in_water_um2_per_um3": {"400 to 700 nm": 14, "700 to 1350 nm": 4.4}, "mean_interband_ε2_from_800_to_2500_nm": 44}, "ground_state": {"method": "r²SCAN", "program": "dft", "energy_above_hull_meV_per_atom": 10, "magnetic_order": "none"}, "notes_on_the_results": {"notes": ["The free electrons' plasma energy is 2.64 eV (2.5 across c and 2.9 along c). The plasmon is given for light polarised along c, where the crystal conducts best. That polarisation's ε₁ first rises through zero at 0.72 eV, but with an ε₂ of 33 that is too damped to count as a plasmon. The lowest zero that is sharp, or has little loss, is the plasmon at 12.21 eV.", "For light polarised along c, the ε₂ of the transitions between bands is already over 1 at 0.3 eV, the lowest energy that is looked at, so no onset is given. A clear window, in which it stays under 1 just above the plasmon, is looked for only where the plasmon lies under 5 eV.", "At 633 nm, by axis, ε is 2.8 + 23i across c and −3.7 + 25i along c. Depending on the polarisation, it reflects 54% across c and 60% along c, a contrast of 6 points.", "The absorption of a small sphere of it in water has no strong, clear peak between 0.5 and 5 eV, but rises to 61 μm² per μm³ by 5 eV. The sphere's plasmon needs ε₁ near −3.5 and a small ε₂.", "From 1.41 eV to 2.20 eV, ε₁ is negative for one polarisation and positive for another, and that is the widest of several such stretches. But to count as hyperbolic it has to be larger in size than ε₂ in both, and no such range is 0.05 eV wide. Within that stretch it comes nearest at 1.96 eV, where ε is 2.8 + 23i across c and −3.8 + 25i along c."]}, "run_times": {"this_property": ["r²SCAN single point with independent-particle optics (20 atoms, 192 k-points, 96-point k-mesh for the optics, 386 bands, k·p interpolation between the k-points): 4.2 min on 4 vCPUs (AMD EPYC)."]}}